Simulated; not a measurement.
{"formula": "LuCrB4", "space_group": "Pbam", "property": "altermagnetism and spin splitting", "method": {"name": "r²SCAN", "program": "dft", "known_error": "Its classing of a given order agreed with a second analysis for all 137 antiferromagnets in our tests, so it is as sure as the calculated order and structure."}, "notes": ["In the calculated order, spins are opposed in all of the Cr–Cr pairs at 2.41 Å and in none at 3.39 Å. The real crystal's pattern can be another.", "The remaining notes are on the crystal's structure and ground state.", "r²SCAN can give a metal moments that are too large, or that the real one lacks, and can choose the wrong order."], "values": {"is_altermagnet": false, "largest_spin_moment_within_a_sphere_μB": 1.52, "best_other_order_less_best_altermagnet_meV_per_magnetic_atom": -177}, "structure": {"cell": {"a": 5.874, "b": 11.35, "c": 3.386}, "sites": [["Lu", "4g", 0.1249, 0.1511, 0], ["Cr", "4g", 0.1273, 0.417, 0], ["B", "4h", 0.0242, 0.6926, 0.5], ["B", "4h", 0.1143, 0.5474, 0.5], ["B", "4h", 0.1355, 0.968, 0.5], ["B", "4h", 0.2149, 0.8147, 0.5]], "relaxed_in": "r²SCAN", "starting_structure": "a calculated one from the Materials Project"}, "ground_state": {"method": "r²SCAN", "program": "dft", "energy_above_hull_meV_per_atom": 0, "magnetic_order": "antiferromagnetic"}, "notes_on_the_results": {"notes": ["It isn't an altermagnet, since an inversion takes one spin's atoms to the other's, which makes the two spins' bands the same at every k-point. Of the orders that were searched, the best altermagnet lies 177 meV per Cr higher. That compares the best order of each sort on the structure and k-points of the search's rougher runs, and so leaves out what each gains by relaxing."]}}